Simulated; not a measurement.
{"formula": "SiSe", "space_group": "C2", "property": "optical response and colour of a metal", "method": {"name": "r²SCAN+rVV10", "program": "dft", "known_error": "In our tests on 21 metals, its reflectance near 633 nm missed the measured one by 4 percentage points in the median, but by 19 to 28 in copper, TiN and AuAl₂, and in an earlier test by 38 in VN."}, "notes": ["The spectrum is that of independent particles, without local fields or spin–orbit coupling. The free electrons' damping isn't calculated, but taken as 0.1 eV. The transitions between bands are smeared by 0.1 eV, and their lifetimes, which would smooth peaks and dips, are left out.", "A reflectance is a flat surface's at normal incidence, and the colour is that of its mirror reflection in daylight. They and ε are means over polarisations. The film is free-standing and has that mean ε, and the sunlight is AM1.5G. The sphere is far smaller than the wavelength, and a value for a range is a mean over photon energy.", "Local fields would change ε most for light polarised perpendicular to its layers.", "The remaining notes are on the crystal's structure and ground state.", "The crystal's structure is within 0.1 Å of space group C2/m."], "caution": "The crystal's structure or ground state is in some doubt; see the notes after the results.", "values": {"unscreened_plasma_energy_of_free_electrons_eV": null, "polarisation_of_plasmon_and_onset": "none, as they are those of the mean ε", "lowest_plasmon_eV": null, "interband_onset_eV": 0.35, "reflectance_percent": {"450 nm": 23, "550 nm": 23, "633 nm": 22, "650 nm": 22}, "permittivity_at_633_nm": {"ε1": 7.5, "ε2": 1.0}, "interband_ε2": {"0.5 eV": 2.7, "0.75 eV": 2.3, "1 eV": 1.2, "1.25 eV": 0.73, "1.5 eV": 0.77, "2 eV": 1.1, "3 eV": 1.3, "5 eV": 11}, "colour_CIELAB": {"L*": 55, "a*": 0, "b*": -1, "C*": 1}, "sunlight_absorbed_by_an_opaque_piece_percent": 78, "daylight_through_a_10_nm_film_percent": 79, "width_of_hyperbolic_range_eV": 0.0, "absorption_of_a_small_sphere_in_water_um2_per_um3": {"400 to 700 nm": 3.2, "700 to 1350 nm": 1.4}, "mean_interband_ε2_from_800_to_2500_nm": 1.5}, "structure": {"cell": {"a": 8.399, "b": 3.98, "c": 6.714, "beta": 110.86}, "sites": [["Si", "4c", 0.1737, 0, 0.4998], ["Se", "4c", 0.0811, 0.9877, 0.7845]], "relaxed_in": "r²SCAN+rVV10", "starting_structure": "a calculated one from the Alexandria database"}, "ground_state": {"method": "r²SCAN+rVV10", "program": "dft", "energy_above_hull_meV_per_atom": 99, "magnetic_order": "none"}, "notes_on_the_results": {"notes": ["In this method it is a semimetal, whose few free carriers depend on how the Fermi level is smeared. Their plasma energy comes out about 0.5 eV (0.6 along b, 0.5 along a and 0.3 perpendicular to the ab plane), which is too rough to count as a value, and the plasmon gets none either.", "Up to 8 eV, the mean ε₂ of the transitions between bands has local peaks of 2.9 at 0.6 eV and 13 at 5.4 eV. It first reaches 1 at 0.35 eV.", "At 633 nm, depending on the polarisation, the reflectance runs from 20 to 25%, a contrast of 4 points by the unrounded values.", "Between 0.5 and 5 eV, a small sphere of it in water absorbs with its most prominent peak at 0.85 eV, where its cross-section for each volume is 2.0 μm² per μm³ and ε is 3.8 + 4.8i for the polarisation that absorbs most. By 5 eV that cross-section has risen further, to 28. The sphere's plasmon needs ε₁ near −3.5 and a small ε₂.", "From 5.55 eV to 8 eV, the highest that is looked at, ε₁ is negative for one polarisation and positive for another. But to count as hyperbolic it has to be larger in size than ε₂ in both, and no such range is 0.05 eV wide. Within that stretch it comes nearest at 7.36 eV, where ε is −4.6 + 5.9i at 6° from a and 4.5 + 5.6i along b.", "The remaining notes are on the crystal's structure and ground state.", "The crystal's relaxation began in space group P1 with 4 atoms in the primitive cell, and ended within 0.03 Å of the higher symmetry of space group C2.", "The ground state's bands, in r²SCAN+rVV10, touch or overlap only slightly, and that functional can close a real gap."]}, "run_times": {"this_property": ["r²SCAN+rVV10 single point with independent-particle optics (4 atoms, 660 k-points, 30 empty bands, k·p interpolation between the k-points): 2.2 min on 16 vCPUs (AMD EPYC)."]}}